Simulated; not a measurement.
{"formula": "CsMnPO3F3", "space_group": "C222_1", "property": "electric field gradients and quadrupole couplings", "method": {"name": "r²SCAN+U (U = 1.7 eV on Mn)", "program": "dft", "known_error": "In our tests on 74 crystals, none a known magnet or with a U, 83 quadrupole couplings lay typically 10% from the measured ones, but small ones can be far off, and in four salts with nearly degenerate d orbitals Fe's Mössbauer splittings were mostly 1.6 to 3 times too large."}, "notes": ["The gradients are for atoms at rest. Vzz is the tensor's principal value of largest size. A coupling is the size of eQVzz/h, for the isotope's tabulated quadrupole moment Q (Stone, IAEA, INDC(NDS)-0833, 2021). A site's number counts its element's sites in the structure's order.", "The gradients are those of the magnetic state, whose order, uneven filling of the orbitals or slight distortion can give a site a gradient or an asymmetry that the structure's symmetry forbids. Where it makes a site's atoms differ, the largest is given. An NQR line leaves out the hyperfine field of that order, which would split it.", "The remaining notes are on the crystal's structure and ground state.", "A real form can lie above another if it is made at high pressure or temperature. DFT can also misrank two forms, as r²SCAN puts rutile above anatase, and hcp Co above bcc.", "In our tests on oxides, the gap in r²SCAN with a U missed measured ones by 0.5 eV on average, and was about as often too wide as too narrow.", "r²SCAN+U can choose the wrong magnetic order, or give one to a crystal that really has none."], "caution": "Some of these results are doubtful; see the notes after them.", "structure": {"cell": {"a": 9.795, "b": 11.626, "c": 10.031}, "sites": [["Cs", "4a", 0.2324, 0, 0], ["Cs", "4b", 0, 0.7227, 0.25], ["Mn", "8c", 0.1284, 0.3667, 0.1225], ["P", "8c", 0.1333, 0.2142, 0.3905], ["O", "8c", 0.0348, 0.3027, 0.4508], ["O", "8c", 0.1525, 0.2254, 0.2415], ["O", "8c", 0.2362, 0.2853, 0.9691], ["F", "4a", 0.6016, 0, 0], ["F", "4b", 0, 0.452, 0.25], ["F", "8c", 0.0618, 0.096, 0.4142], ["F", "8c", 0.2238, 0.0713, 0.7009]], "relaxed_in": "r²SCAN+U (U = 1.7 eV on Mn)", "starting_structure": "a measured one from the Crystallography Open Database"}, "values": {"sites": {"Cs1": {"Vzz_1e21_V_per_m2": -2.65, "asymmetry": 0.23, "isotope": "133Cs", "quadrupole_coupling_size_MHz": 0.22, "highest_NQR_line_MHz": 0.047}, "Cs2": {"Vzz_1e21_V_per_m2": -7.91, "asymmetry": 0.52, "isotope": "133Cs", "quadrupole_coupling_size_MHz": 0.656, "highest_NQR_line_MHz": 0.137}, "Mn": {"Vzz_1e21_V_per_m2": 5.89, "asymmetry": 0.46, "Vzz_axis": "along its bonds to F and O", "isotope": "55Mn", "quadrupole_coupling_size_MHz": 47.0, "highest_NQR_line_MHz": 13.6}, "P": {"Vzz_1e21_V_per_m2": 6.23, "asymmetry": 0.43}, "O1": {"Vzz_1e21_V_per_m2": 9.59, "asymmetry": 0.42, "isotope": "17O", "quadrupole_coupling_size_MHz": 5.94, "highest_NQR_line_MHz": 1.72}, "O2": {"Vzz_1e21_V_per_m2": 9.24, "asymmetry": 0.47, "isotope": "17O", "quadrupole_coupling_size_MHz": 5.72, "highest_NQR_line_MHz": 1.65}, "O3": {"Vzz_1e21_V_per_m2": 9.19, "asymmetry": 0.22, "isotope": "17O", "quadrupole_coupling_size_MHz": 5.69, "highest_NQR_line_MHz": 1.69}, "F1": {"Vzz_1e21_V_per_m2": 12.2, "asymmetry": 0.01}, "F2": {"Vzz_1e21_V_per_m2": 6.63, "asymmetry": 0.82}, "F3": {"Vzz_1e21_V_per_m2": 17.1, "asymmetry": 0.03}, "F4": {"Vzz_1e21_V_per_m2": 12.0, "asymmetry": 0.11}}}, "ground_state": {"method": "r²SCAN+U", "program": "dft", "energy_above_hull_meV_per_atom": 7, "magnetic_order": "antiferromagnetic"}, "notes_on_the_results": {"notes": ["By Löwdin's projections, Mn's d orbitals hold 4.89 electrons, and dxy + dx²−y² − (dxz + dyz)/2 − dz² is +0.47, with z along the axis of Vzz. These counts move charge from anions to cations, so they compare only between sites with like neighbours, and to about 0.03 electron. A positive imbalance makes Vzz more positive, but uneven p orbitals, which aren't counted, often outweigh it.", "Where the asymmetry is near 1, Vzz's sign and axis say little.", "The remaining notes are on the crystal's structure and ground state.", "The crystal lies 7 meV per atom above another structure of this formula, a measured one (COD 7022086) in space group P2_1.", "The electrons with a U may settle in several states, and this is the lowest that a search found in this cell."]}, "run_times": {"this_property": ["r²SCAN+U single point with electric field gradients (36 atoms, 72 k-points, spin-polarised): 1.9 min on 16 vCPUs (AMD EPYC).", "r²SCAN+U single point (36 atoms, 72 k-points, spin-polarised): 2.0 min on 16 vCPUs (AMD EPYC).", "Together these used 63 vCPU-minutes."]}}